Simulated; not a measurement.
{"formula": "C17H14N2O3", "space_group": "P-1", "property": "spin–orbit splittings at the band edges", "method": {"name": "r²SCAN with spin–orbit coupling", "program": "dft", "known_error": "In our tests on 11 semiconductors with no atom heavier than tellurium, r²SCAN's split-off energies were typically 5% under the measured ones (in Carrier and Wei, arXiv:cond-mat/0403409), while its gaps are usually too narrow, and its spin splittings have had only one test against measurement (Sakano et al., arXiv:1205.3005)."}, "notes": ["The bands, and so the gap, were made self-consistent with spin–orbit coupling, with no atom moved.", "The crystal has an inversion, which with time reversal keeps every level twofold, so no band's spins are split.", "Coordinates of k are in the reciprocal axes of the conventional cell.", "The remaining notes are on the crystal's structure and ground state.", "In a crystal of molecules, the gap in r²SCAN+rVV10 was typically 35 to 45% narrower than by G₀W₀ in our tests."], "structure": {"cell": {"a": 8.147, "b": 8.567, "c": 10.257, "alpha": 73.15, "beta": 71.9, "gamma": 86.02}, "sites": [["C", "2i", -0.0007, 0.1379, 0.0806], ["C", "2i", 0.0449, 0.2821, 0.9703], ["C", "2i", 0.0807, 0.628, 0.0843], ["C", "2i", 0.0855, 0.2784, 0.4593], ["C", "2i", 0.093, 0.7869, 0.4755], ["C", "2i", 0.1561, 0.3654, 0.5259], ["C", "2i", 0.1715, 0.9203, 0.8638], ["C", "2i", 0.1748, 0.8194, 0.3285], ["C", "2i", 0.1864, 0.2667, 0.3248], ["C", "2i", 0.1913, 0.8064, 0.5598], ["C", "2i", 0.23, 0.3349, 0.9117], ["C", "2i", 0.2501, 0.6868, 0.0299], ["C", "2i", 0.2958, 0.8326, 0.922], ["C", "2i", 0.3177, 0.4386, 0.4555], ["C", "2i", 0.3473, 0.3436, 0.2628], ["C", "2i", 0.3484, 0.864, 0.2738], ["C", "2i", 0.3637, 0.853, 0.4956], ["H", "2i", 0.0451, 0.514, 0.1679], ["H", "2i", 0.0986, 0.0681, 0.12], ["H", "2i", 0.0864, 0.3797, 0.6302], ["H", "2i", 0.1053, 0.8078, 0.2574], ["H", "2i", 0.1416, 0.2003, 0.2667], ["H", "2i", 0.1379, 0.7798, 0.6748], ["H", "2i", 0.3376, 0.0818, 0.7191], ["H", "2i", 0.3495, 0.6216, 0.0726], ["H", "2i", 0.3713, 0.5101, 0.5048], ["H", "2i", 0.3932, 0.4899, 0.7546], ["H", "2i", 0.4159, 0.8844, 0.1607], ["H", "2i", 0.4278, 0.8788, 0.8834], ["H", "2i", 0.425, 0.3387, 0.1572], ["H", "2i", 0.4427, 0.866, 0.5599], ["O", "2i", 0.2093, 0.0601, 0.7571], ["O", "2i", 0.265, 0.4552, 0.7914], ["O", "2i", 0.3389, 0.2721, 0.9693], ["N", "2i", 0.4127, 0.4295, 0.3258], ["N", "2i", 0.443, 0.88, 0.3553]], "relaxed_in": "r²SCAN+rVV10", "starting_structure": "a measured one from the Crystallography Open Database"}, "values": {"r²SCAN_gap_without_the_coupling_eV": 2.16, "r²SCAN_gap_with_the_coupling_eV": 2.17, "valence_top_at": "zone-boundary point k = (0.5, 0, 0.5)", "conduction_bottom_at": "zone-boundary point k = (0, 0, 0.5)", "valence_spin_splitting_meV": 0, "valence_spin_splitting_coefficient_α_eV_Å": 0, "conduction_spin_splitting_meV": 0, "conduction_spin_splitting_coefficient_α_eV_Å": 0}, "ground_state": {"method": "r²SCAN+rVV10", "program": "dft", "energy_above_hull_meV_per_atom": 195, "magnetic_order": "none"}, "notes_on_the_results": {"notes": ["Without the coupling, neither edge is a threefold level that lies clear of the other bands, so no split-off energy is given."]}, "run_times": {"this_property": ["r²SCAN single point, 2 runs (72 atoms): 18 s (18 k-points) and 38 s (75 k-points) on 16 vCPUs (Intel Xeon).", "r²SCAN single point with band energies, 2 runs (72 atoms, 18 k-points): 21 s (bands at 30 k-points) and 38 s (bands at 78 k-points) on 16 vCPUs (Intel Xeon).", "r²SCAN+SOC single point with band energies (72 atoms, 18 k-points, with a search for the band edges over many further k-points): 55 s on 16 vCPUs (Intel Xeon).", "Together these used 45 vCPU-minutes."]}}